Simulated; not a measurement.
{"formula": "InTe", "space_group": "Fm-3m", "property": "the optical frequencies, with the atoms that move in each", "method": {"name": "lattice dynamics at Γ, starting from the crystal as relaxed in vdW-DF3-opt2", "program": "VASP 6.6.1", "run_in": "vdW-DF3-opt2", "as_run": ["VASP calculated the vibrations at Γ from displacements in vdW-DF3-opt2, for the relaxed crystal."], "in_general": "The harmonic frequencies at the zone centre of the primitive cell are calculated in the ground state's own method and magnetic order, for a metal or an insulator. They leave out the longitudinal shift, anharmonicity and the rest of the zone, so they can't show that a crystal is stable. Against 15 or more crystals' measurements, r²SCAN's and HSE06's highest frequency was typically 2 or 3% off, more if soft. Our DFT code gives the force constants, or VASP the forces on displaced atoms, from which our own scripts take them. The scripts impose the crystal's symmetry and the acoustic sum rule, and find the modes."}, "notes": ["VASP calculated the vibrations at Γ from displacements in vdW-DF3-opt2, for the relaxed crystal."], "values": {"lowest_optical_vibration_at_Γ_in_cm⁻¹": 86, "highest_vibration_at_Γ_without_the_longitudinal_shift_in_cm⁻¹": 86}, "structure": {"cell": {"a": 6.227}, "sites": [["In", "4a", 0, 0, 0], ["Te", "4b", 0.5, 0.5, 0.5]], "relaxed_in": "vdW-DF3-opt2", "starting_structure": "a measured one from the Crystallography Open Database"}, "notes_on_the_results": {"notes": ["Optical vibrations at Γ in cm⁻¹: 86 (×3). Its kinetic energy is 53% In and 47% Te.", "Each element's frequency in cm⁻¹, if one of its atoms moved in every primitive cell, all in step, with the other atoms held, as a root mean square over sites and directions: In 63 and Te 59. The root mean square of all the frequencies at Γ, with the three acoustic ones as zero, is 61 cm⁻¹."]}, "run_times": {"this_calculation": ["VASP, vdW-DF3-opt2 forces in one displaced cell for Γ phonons, 2 runs (2 atoms, 15×15×15 k-mesh): 71 to 72 s each on 16 vCPUs (AMD EPYC)."]}}